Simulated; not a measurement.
{"formula": "FeSi3", "space_group": "P2_1/m", "property": "plasma frequency and Fermi velocity", "method": {"name": "r²SCAN", "program": "The DFT code and BoltzTraP2 26.3.1", "known_error": "In our tests on 28 metals, its plasma frequencies missed the measured ones by 13% in the median and were mostly too high, most of all in the magnets Fe and FeSn, at 1.7 and 2.6 times the measured."}, "notes": ["BoltzTraP2 interpolated the bands from 507 irreducible k-points. The sums over the Fermi surface are at 300 K, without spin–orbit coupling. The plasma frequency is Drude's, unscreened. All electrons are taken to have one mean free path λ, which isn't calculated. Correlations that make electrons heavier are left out.", "The remaining notes are on the crystal's structure and ground state.", "r²SCAN puts the magnetic metals Cr, Fe and Co too low in energy beside many of their compounds, so one that has been made can seem unstable, most of all where that element is among its competing phases."], "values": {"plasma_frequency_eV": 1.6, "rms_fermi_velocity_1e5_m_per_s": 3.25, "resistivity_times_mean_free_path_1e-16_ohm_m2": 67.7, "lowest_plasma_frequency_eV": 1.05, "highest_plasma_frequency_eV": 2.15, "resistivity_times_mean_free_path_along_best_axis_1e-16_ohm_m2": 40.6, "resistivity_times_mean_free_path_along_worst_axis_1e-16_ohm_m2": 125}, "structure": {"cell": {"a": 4.457, "b": 3.864, "c": 6.332, "beta": 92.26}, "sites": [["Fe", "2e", 0.149, 0.25, 0.1064], ["Si", "2e", 0.0131, 0.25, 0.7363], ["Si", "2e", 0.3468, 0.25, 0.4491], ["Si", "2e", 0.6493, 0.25, 0.052]], "relaxed_in": "r²SCAN", "starting_structure": "a calculated one from the Alexandria database"}, "ground_state": {"method": "r²SCAN", "program": "dft", "energy_above_hull_meV_per_atom": 127, "magnetic_order": "none"}, "notes_on_the_results": {"notes": ["The plasma frequency is 2.15 eV along b, 1.40 at 16° from a and 1.05 at 16° from the normal to the ab plane, with a root mean square of 1.60. On their own k-mesh, these sums have 0.13 states per eV and atom at the Fermi level.", "The resistivity times λ is 40.6 × 10⁻¹⁶ Ω m² along b, 85.2 at 21° from a and 125 at 13° from [101], with a harmonic mean of 67.7."]}, "run_times": {"this_property": ["r²SCAN single point with band energies, 3 runs (8 atoms, 420 k-points): from 8 s (bands at 196 k-points) to 10 s (bands at 320 k-points) on 16 vCPUs (AMD EPYC), summing to 27 s.", "BoltzTraP2, band interpolation and Boltzmann transport, 2 runs (8 atoms, 4 bands): 4 s (196 irreducible k-points) and 4 s (507 irreducible k-points) on 4 vCPUs (AMD EPYC).", "Together these used 7.7 vCPU-minutes."]}}